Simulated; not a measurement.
{"series": "Wet etching by water, with 2 further water molecules: Ge(SiH₃)–SiH₃, with H or OH on the centre", "what_changes": "the number of OH groups on the centre", "about": "These values are gathered from the members' own records, and the series may have further members that aren't given here. A pair of members is compared in the methods that have both. The methods disagree on it if two put it in opposite orders, each by more than any stated margin, and it's otherwise too close to tell if one is within that margin. Signs are counted likewise. A percentage is null where the mean size is within the margin. Agreement between methods doesn't show that they're right.", "quantities": [{"quantity": "the free-energy barrier at 25 °C, in kJ/mol, as the largest rise from the separate reactants, their complex or an intermediate", "methods_and_checks": ["Each cluster is a free molecule, whose name gives the bond that breaks after a dash, or as atoms 1 and 2 of its SMILES, and one step's rate isn't a film's etch rate. The functionals' values are def2-TZVPD single points by PySCF 2.15.1, in SMD water unless another continuum is named, on B3LYP-D4's structures, which a learned potential proposed, and with B3LYP-D4's vibrations. Any CCSD(T) is Psi4 1.11's DLPNO, with MP2's correction to the basis limit and ωB97M-V's solvation. The separate reactants are the cluster alone, and the etchant with its waters, each at 1 mol/L but for water, which is pure. Every method's barrier is along the path whose top is the lowest found by ωB97M-V, though it may start from a minimum beside that path, and every method's highest free energy is on that same path, which needn't be the lowest by the other methods. These calculations missed their check against measurements. ωB97M-V's barriers are 13 kJ/mol (17%) off on average for molecules in water, and order 49 of 53 clearly different pairs rightly, but its differences are about as far off as the measured ones are large. Against films' etch rates it's 27 kJ/mol (30%) off for Si, Ge and their compounds, and 44 (54%) too low for metals' oxides. It orders only 24 of 35 clear pairs of films rightly, and wrongly makes nitride faster than silica in dilute HF, and Ge slower than Si in H₂O₂."], "members": [{"member": "GeH₂(SiH₃)–SiH₃", "note": "Direct.", "ωB97M-V": 209.7, "PBE0-D3(BJ)": 201.6, "r²SCAN-D4": 201.7, "LC-ωPBE-D3(BJ)": 224.0, "CCSD(T)": 227.9, "ωB97M-V in C-PCM": 216.2}, {"member": "Ge(SiH₃)(OH)₂–SiH₃", "note": "Direct.", "ωB97M-V": 163.8, "PBE0-D3(BJ)": 158.4, "r²SCAN-D4": 156.2, "LC-ωPBE-D3(BJ)": 176.6, "ωB97M-V in C-PCM": 168.6}], "agreement": {"margin": 4.0, "all methods": {"on_each_member's_sign": {"agree": 2, "disagree": 0}, "on_each_pair's_order": {"agree": 1, "disagree": 0}}, "PBE0-D3(BJ) against ωB97M-V": {"on_each_member's_sign": {"agree": 2, "disagree": 0}, "on_each_pair's_order": {"agree": 1, "disagree": 0}, "mean_difference": -6.75, "mean_absolute_difference_as_percent_of_the_mean_size": 3.6, "mean_absolute_difference_in_changes_between_members_as_percent_of_their_mean_size": 5.9}, "r²SCAN-D4 against ωB97M-V": {"on_each_member's_sign": {"agree": 2, "disagree": 0}, "on_each_pair's_order": {"agree": 1, "disagree": 0}, "mean_difference": -7.8, "mean_absolute_difference_as_percent_of_the_mean_size": 4.2, "mean_absolute_difference_in_changes_between_members_as_percent_of_their_mean_size": 0.9}, "LC-ωPBE-D3(BJ) against ωB97M-V": {"on_each_member's_sign": {"agree": 2, "disagree": 0}, "on_each_pair's_order": {"agree": 1, "disagree": 0}, "mean_difference": 13.5, "mean_absolute_difference_as_percent_of_the_mean_size": 7.3, "mean_absolute_difference_in_changes_between_members_as_percent_of_their_mean_size": 3.3}, "ωB97M-V in C-PCM against ωB97M-V": {"on_each_member's_sign": {"agree": 2, "disagree": 0}, "on_each_pair's_order": {"agree": 1, "disagree": 0}, "mean_difference": 5.65, "mean_absolute_difference_as_percent_of_the_mean_size": 3.0, "mean_absolute_difference_in_changes_between_members_as_percent_of_their_mean_size": 3.7}}}, {"quantity": "the path's highest free energy above the separate reactants at 25 °C, in kJ/mol", "methods_and_checks": ["Each cluster is a free molecule, whose name gives the bond that breaks after a dash, or as atoms 1 and 2 of its SMILES, and one step's rate isn't a film's etch rate. The functionals' values are def2-TZVPD single points by PySCF 2.15.1, in SMD water unless another continuum is named, on B3LYP-D4's structures, which a learned potential proposed, and with B3LYP-D4's vibrations. Any CCSD(T) is Psi4 1.11's DLPNO, with MP2's correction to the basis limit and ωB97M-V's solvation. The separate reactants are the cluster alone, and the etchant with its waters, each at 1 mol/L but for water, which is pure. Every method's barrier is along the path whose top is the lowest found by ωB97M-V, though it may start from a minimum beside that path, and every method's highest free energy is on that same path, which needn't be the lowest by the other methods. These calculations missed their check against measurements. ωB97M-V's barriers are 13 kJ/mol (17%) off on average for molecules in water, and order 49 of 53 clearly different pairs rightly, but its differences are about as far off as the measured ones are large. Against films' etch rates it's 27 kJ/mol (30%) off for Si, Ge and their compounds, and 44 (54%) too low for metals' oxides. It orders only 24 of 35 clear pairs of films rightly, and wrongly makes nitride faster than silica in dilute HF, and Ge slower than Si in H₂O₂."], "members": [{"member": "GeH₂(SiH₃)–SiH₃", "ωB97M-V": 209.7, "PBE0-D3(BJ)": 201.6, "r²SCAN-D4": 201.7, "LC-ωPBE-D3(BJ)": 224.0, "CCSD(T)": 227.9, "ωB97M-V in C-PCM": 216.2}, {"member": "Ge(SiH₃)(OH)₂–SiH₃", "ωB97M-V": 163.8, "PBE0-D3(BJ)": 158.4, "r²SCAN-D4": 156.2, "LC-ωPBE-D3(BJ)": 176.6, "ωB97M-V in C-PCM": 168.6}], "agreement": {"margin": 4.0, "all methods": {"on_each_member's_sign": {"agree": 2, "disagree": 0}, "on_each_pair's_order": {"agree": 1, "disagree": 0}}, "PBE0-D3(BJ) against ωB97M-V": {"on_each_member's_sign": {"agree": 2, "disagree": 0}, "on_each_pair's_order": {"agree": 1, "disagree": 0}, "mean_difference": -6.75, "mean_absolute_difference_as_percent_of_the_mean_size": 3.6, "mean_absolute_difference_in_changes_between_members_as_percent_of_their_mean_size": 5.9}, "r²SCAN-D4 against ωB97M-V": {"on_each_member's_sign": {"agree": 2, "disagree": 0}, "on_each_pair's_order": {"agree": 1, "disagree": 0}, "mean_difference": -7.8, "mean_absolute_difference_as_percent_of_the_mean_size": 4.2, "mean_absolute_difference_in_changes_between_members_as_percent_of_their_mean_size": 0.9}, "LC-ωPBE-D3(BJ) against ωB97M-V": {"on_each_member's_sign": {"agree": 2, "disagree": 0}, "on_each_pair's_order": {"agree": 1, "disagree": 0}, "mean_difference": 13.5, "mean_absolute_difference_as_percent_of_the_mean_size": 7.3, "mean_absolute_difference_in_changes_between_members_as_percent_of_their_mean_size": 3.3}, "ωB97M-V in C-PCM against ωB97M-V": {"on_each_member's_sign": {"agree": 2, "disagree": 0}, "on_each_pair's_order": {"agree": 1, "disagree": 0}, "mean_difference": 5.65, "mean_absolute_difference_as_percent_of_the_mean_size": 3.0, "mean_absolute_difference_in_changes_between_members_as_percent_of_their_mean_size": 3.7}}}, {"quantity": "the free energy of the whole reaction with the neutral reagent, between separate molecules with no explicit water at 25 °C, in kJ/mol", "methods_and_checks": ["Each cluster is a free molecule, whose name gives the bond that breaks after a dash, or as atoms 1 and 2 of its SMILES, and one step's rate isn't a film's etch rate. The functionals' values are def2-TZVPD single points by PySCF 2.15.1, in SMD water unless another continuum is named, on B3LYP-D4's structures, which a learned potential proposed, and with B3LYP-D4's vibrations. Any CCSD(T) is Psi4 1.11's DLPNO, with MP2's correction to the basis limit and ωB97M-V's solvation. The separate reactants are the cluster alone, and the etchant with its waters, each at 1 mol/L but for water, which is pure.", "Against eight measured equilibria, ωB97M-V's net reactions are 28 kJ/mol (109%) too favourable for the four in which HF replaces a borate's OH, and 6 (47%) off on average for the rest."], "members": [{"member": "GeH₂(SiH₃)–SiH₃", "ωB97M-V": -3.8, "PBE0-D3(BJ)": 12.1, "r²SCAN-D4": 2.0, "LC-ωPBE-D3(BJ)": 5.4, "CCSD(T)": 4.0, "ωB97M-V in C-PCM": -3.7}, {"member": "Ge(SiH₃)(OH)₂–SiH₃", "ωB97M-V": -41.9, "PBE0-D3(BJ)": -27.2, "r²SCAN-D4": -40.2, "LC-ωPBE-D3(BJ)": -33.3, "CCSD(T)": -37.3, "ωB97M-V in C-PCM": -43.0}], "agreement": {"margin": 4.0, "all methods": {"on_each_member's_sign": {"agree": 1, "disagree": 0, "too_close_to_tell": 1}, "on_each_pair's_order": {"agree": 1, "disagree": 0}}, "PBE0-D3(BJ) against ωB97M-V": {"on_each_member's_sign": {"agree": 1, "disagree": 0, "too_close_to_tell": 1}, "on_each_pair's_order": {"agree": 1, "disagree": 0}, "mean_difference": 15.3, "mean_absolute_difference_as_percent_of_the_mean_size": 67.0, "mean_absolute_difference_in_changes_between_members_as_percent_of_their_mean_size": 3.1}, "r²SCAN-D4 against ωB97M-V": {"on_each_member's_sign": {"agree": 1, "disagree": 0, "too_close_to_tell": 1}, "on_each_pair's_order": {"agree": 1, "disagree": 0}, "mean_difference": 3.75, "mean_absolute_difference_as_percent_of_the_mean_size": 16.4, "mean_absolute_difference_in_changes_between_members_as_percent_of_their_mean_size": 10.8}, "LC-ωPBE-D3(BJ) against ωB97M-V": {"on_each_member's_sign": {"agree": 1, "disagree": 0, "too_close_to_tell": 1}, "on_each_pair's_order": {"agree": 1, "disagree": 0}, "mean_difference": 8.9, "mean_absolute_difference_as_percent_of_the_mean_size": 38.9, "mean_absolute_difference_in_changes_between_members_as_percent_of_their_mean_size": 1.6}, "CCSD(T) against ωB97M-V": {"on_each_member's_sign": {"agree": 1, "disagree": 0, "too_close_to_tell": 1}, "on_each_pair's_order": {"agree": 1, "disagree": 0}, "mean_difference": 6.2, "mean_absolute_difference_as_percent_of_the_mean_size": 27.1, "mean_absolute_difference_in_changes_between_members_as_percent_of_their_mean_size": 8.4}, "ωB97M-V in C-PCM against ωB97M-V": {"on_each_member's_sign": {"agree": 1, "disagree": 0, "too_close_to_tell": 1}, "on_each_pair's_order": {"agree": 1, "disagree": 0}, "mean_difference": -0.5, "mean_absolute_difference_as_percent_of_the_mean_size": 2.6, "mean_absolute_difference_in_changes_between_members_as_percent_of_their_mean_size": 3.1}}}]}